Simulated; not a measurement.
{"formula": "Ac2BiH3", "space_group": "C2/m", "property": "band gap", "method": {"name": "HSE06, without phonons or spin–orbit coupling, but for the values that name the coupling", "program": "dft", "known_error": "In our tests on 56 compounds of Tl, Pb or Bi, HSE06 without spin–orbit coupling missed the measured gap by 0.5 eV on average, and was usually too wide."}, "notes": ["HSE06's band edges were sought on its k-mesh, at points where the ground state's bands lie at or near their edges, and where its own levels pointed to a narrower gap. So a place that symmetry doesn't fix is usually taken from those bands, and is only rough.", "The change that spin–orbit coupling makes to the gap is from HSE06 made self-consistent with it.", "In our tests on 16 gaps under 4 eV, HSE06 with the coupling was 0.2 eV narrower than measured on average, and it can be 1 eV narrower in an ionic crystal.", "Coordinates of k are in the reciprocal axes of the conventional cell."], "values": {"band_gap_eV": 1.15, "gap_type": "indirect", "valence_top_at": "near k = (0, 0.08, 0)", "conduction_bottom_at": "near k = (1, 0.25, 0)", "least_direct_gap_eV": 1.39, "least_direct_gap_at": "near k = (0.54, 0, −0.29)", "band_gap_with_spin_orbit_eV": 0.79, "least_direct_gap_with_spin_orbit_eV": 1.06}, "structure": {"cell": {"a": 16.683, "b": 4.363, "c": 7.901, "beta": 114.81}, "sites": [["Ac", "4i", 0.0276, 0, 0.2652], ["Ac", "4i", 0.2961, 0, 0.3107], ["Bi", "4i", 0.3681, 0, 0.9513], ["H", "4i", 0.0946, 0, 0.6202], ["H", "4i", 0.193, 0, 0.4776], ["H", "4i", 0.4371, 0, 0.5819]], "relaxed_in": "r²SCAN", "starting_structure": "a calculated one from the Alexandria database"}, "ground_state": {"method": "r²SCAN", "program": "dft", "energy_above_hull_meV_per_atom": 21, "band_gap_eV": 1.01, "band_gap_with_spin_orbit_eV": 0.68, "magnetic_order": "none"}, "run_times": {"this_property": ["HSE06 single point with band energies (12 atoms, 72 k-points, bands at 7 k-points): 35 s on 32 vCPUs (Intel Xeon).", "HSE06 single point with band energies (12 atoms, 16 k-points, bands at 4 k-points): 45 s on 16 vCPUs (Intel Xeon).", "HSE06+SOC single point with band energies (12 atoms, 16 k-points, bands at 4 k-points): 14 min on 32 vCPUs (Intel Xeon).", "Together these used 8.1 vCPU-hours."]}}